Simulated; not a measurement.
{"formula": "Ba2CuZn4Ga3", "space_group": "P-4m2", "property": "orbital make-up of the electronic states", "method": {"name": "r²SCAN, with Löwdin's projections of the states", "program": "our DFT code", "known_error": "In our tests on 61 crystals, our DFT code and VASP agreed within 0.05 eV on a centre and 1 point on a share nine times in ten, but another choice of orbitals often changes a share by 10 to 60% of itself, and typically moves a centre by 0.1 eV, or by 0.3 for an early metal's d and 0.7 for a metal's p."}, "notes": ["Our DFT code projects the states on free atoms' orbitals, made orthogonal by Löwdin's method, and our own script averages over energy, so counts and shares are approximate.", "A shell's centre is the mean energy of the middle 80% of its filled states, over all its element's atoms, and its marks are the means around their 10% and 90% points. Its count includes its share of the bonds, so a formally empty shell has one too.", "In our tests against measurement (in arXiv:1505.05245 and arXiv:2007.11150), r²SCAN put the d states of Zn and Cd 1.6 to 3.2 eV too high.", "Energies are from the Fermi level, and states are counted down to −12 eV, or −17 for Ba 5p, Zn 3d, Ga 4s and Ga 4p. A shell may have gaps between its marks, so its centre is a mean and needn't be a level. Weight in a distant band can pull a mark far out, and the centre too.", "Densities of states are of both spins, and are converged to about 5%, except beside narrow peaks and in dips. Those at the Fermi level are averaged over about 0.1 eV, so beside a steep edge they take in its tail.", "The rest of the states lies in shells that aren't named, such as most elements' outer s, or in no orbital, as between the atoms. Most metals' empty p shells aren't projected on, so their neighbours' counts and shares take in part of that weight.", "The empty d shell of Ba is projected on for the shares, and not for the counts.", "The d shell of Ba is wide enough to take in part of the neighbours' states, so its weight at the Fermi level can be too high.", "These states are calculated without spin–orbit coupling, which would split Ba 5p."], "values": {"filled_shells": {"Ba 5p": {"electrons_per_atom": 6.0, "centre_eV": -13.37, "lower_mark_eV": -13.5, "upper_mark_eV": -12.4}, "Cu 3d": {"electrons_per_atom": 9.8, "centre_eV": -2.84, "lower_mark_eV": -3.4, "upper_mark_eV": -2.3}, "Zn 3d": {"electrons_per_atom": 10.0, "centre_eV": -7.3, "lower_mark_eV": -7.6, "upper_mark_eV": -7.0}, "Ga 4s": {"electrons_per_atom": 1.6, "centre_eV": -6.02, "lower_mark_eV": -8.2, "upper_mark_eV": -2.2}, "Ga 4p": {"electrons_per_atom": 3.3, "centre_eV": -2.06, "lower_mark_eV": -6.4, "upper_mark_eV": -0.3}}, "states_at_the_fermi_level_per_eV_per_atom": 0.4, "mean_states_per_eV_per_atom_in_ranges_from_the_fermi_level": {"−1.5 to 0 eV": 0.49, "−0.3 to 0 eV": 0.46, "0 to 0.3 eV": 0.37, "0 to 1.5 eV": 0.35}, "shares_at_the_fermi_level_percent": {"Ga 4p": 46, "Ba 5d": 31, "Ga 4s": 3, "Cu 3d": 2, "Zn 3d": 1, "the rest": 18}, "states_at_the_fermi_level_per_eV_per_atom_of_its_element": {"Ba 5d": 0.61, "Cu 3d": 0.074, "Zn 3d": 0.012, "Ga 4s": 0.033, "Ga 4p": 0.61}}, "structure": {"cell": {"a": 4.499, "c": 10.629}, "sites": [["Ba", "2g", 0, 0.5, 0.2464], ["Cu", "1a", 0, 0, 0], ["Zn", "1c", 0.5, 0.5, 0.5], ["Zn", "1d", 0, 0, 0.5], ["Zn", "2g", 0, 0.5, 0.8847], ["Ga", "1b", 0.5, 0.5, 0], ["Ga", "2g", 0, 0.5, 0.6285]], "relaxed_in": "r²SCAN", "starting_structure": "a calculated one from the Alexandria database"}, "ground_state": {"method": "r²SCAN", "program": "our DFT code", "energy_above_hull_meV_per_atom": 72, "magnetic_order": "none"}, "notes_on_the_results": {"notes": ["Within 1.5 eV of the Fermi level the density of states, per eV and atom and averaged over about 0.1 eV, is highest (0.64) at −0.75 eV. It stays above half of that from −2.03 to +0.88 eV, which reaches beyond those 1.5 eV. Within 1.5 eV of the Fermi level it is lowest (0.20) at +1.45 eV."]}, "run_times": {"this_property": ["Our DFT code, r²SCAN single point with density of states, 2 runs (10 atoms, 256 k-points, 1,575-point k-mesh for the density of states): 20 s each on 16 vCPUs (AMD EPYC).", "Of these, the runs added for the analysis of the shells (methods run: r²SCAN) used 5.3 vCPU-minutes.", "Of these, the runs added for the analysis of the Fermi level (methods run: r²SCAN) used 5.3 vCPU-minutes.", "A calculation may also rest on runs that weren't added for it."]}}